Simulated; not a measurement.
{"series": "A molecule breaks one of its bonds on a bare surface (the etchant: NF₃)", "what_changes": "the surface and its site", "about": "These values are gathered from the members' own records, and the series may have further members that aren't given here. A pair of members is compared in the methods that have both. The methods disagree on it if two put it in opposite orders, each by more than any stated margin, and it's otherwise too close to tell if one is within that margin. Signs are counted likewise. A percentage is null where the mean size is within the margin. Agreement between methods doesn't show that they're right.", "quantities": [{"quantity": "the barrier from the lowest earlier minimum on the surface to the saddle, in eV"}, {"quantity": "the largest rise on the whole way from the reactants to the products, any desorption included, in eV"}, {"quantity": "the saddle's energy from the gas, in eV", "methods_and_checks": ["Plane-wave PAW DFT on slabs in VASP 6.6.1, with no zero-point terms. A learned potential proposed the structures, r²SCAN+rVV10 converged them, and any other method is a single point on those. This sort of step hasn't been checked against measurements. Where 17 saddles from the same search were set against experiments, mostly for small molecules on silicon and metals, r²SCAN+rVV10's energy from the gas was off by 0.38 eV on average (70% of their mean size), and too low in 16. These checks, and any counts of repeated searches, are from calculations in our DFT code, another code. The quickest 26 of 28 steps that were searched afresh in both codes had the same sort of outcome, though in one a search found only a part of the path. Their r²SCAN+rVV10 barriers and other energies differed by a mean 0.018 eV (under 2%), and by at most 0.05 eV but for two reaction energies (0.13 and 0.28 eV), whose searches probably found different products. The other 2 weren't compared. RPBE has no dispersion term, so can put a state that dispersion binds, as it does a large adsorbed molecule, far too high. The methods' agreement is therefore also counted without it."], "members": [{"member": "a free monolayer of MoS₂, with one top S in 16 missing", "note": "Its own record lists a doubt.", "r²SCAN+rVV10": 0.04, "HSE06-D3(BJ)": 0.41, "rev-vdW-DF2": -0.02, "RPBE": 0.56}, {"member": "bare AlN(10-10)", "note": "A path with no barrier was found. The path's own product is bonded to its own periodic image, in a chain along the surface. "}, {"member": "bare GaAs(110)", "r²SCAN+rVV10": -0.12, "HSE06-D3(BJ)": 0.17, "rev-vdW-DF2": -0.07, "RPBE": 0.42}, {"member": "bare GaN(10-10)", "note": "Its own record lists a doubt.", "r²SCAN+rVV10": -0.32, "HSE06-D3(BJ)": 0.09, "rev-vdW-DF2": -0.24, "RPBE": 0.29}, {"member": "bare GaSb(110)", "r²SCAN+rVV10": -0.12, "HSE06-D3(BJ)": 0.13, "rev-vdW-DF2": -0.1, "RPBE": 0.34}, {"member": "bare InAs(110)", "r²SCAN+rVV10": -0.16, "HSE06-D3(BJ)": 0.15, "rev-vdW-DF2": -0.12, "RPBE": 0.34}, {"member": "bare In₀.₅Ga₀.₅As(110)", "note": "Its own record lists a doubt. Its path leads to F (on 1 In) + NF₂ (on 1 As), in a form 0.75 eV above the lowest product found in r²SCAN+rVV10. The barrier to that one wasn't calculated.", "r²SCAN+rVV10": -0.16, "HSE06-D3(BJ)": 0.17, "rev-vdW-DF2": -0.11}, {"member": "bare MgO(100)", "r²SCAN+rVV10": 0.66, "HSE06-D3(BJ)": 1.24, "rev-vdW-DF2": 0.62, "RPBE": 1.22}, {"member": "bare Si₀.₅Ge₀.₅(100), with buckled dimers (p(2×2))", "note": "Its own record lists a doubt. Its path leads to F (on 1 Si) + NF₂ (on 1 Ge), in a form 0.61 eV above the lowest product found in r²SCAN+rVV10. The barrier to that one wasn't calculated.", "r²SCAN+rVV10": -0.12, "HSE06-D3(BJ)": 0.11, "rev-vdW-DF2": -0.1, "RPBE": 0.32}, {"member": "bare amorphous Al₂O₃", "note": "Its own record lists a doubt.", "HSE06-D3(BJ)": -0.06, "rev-vdW-DF2": -0.32, "RPBE": 0.02}, {"member": "bare amorphous InGaZnO₄", "note": "Its own record lists a doubt. Its path leads to F (on 2 Zn) + NF₂ (on 1 O), in a form 0.89 eV above the lowest product found in r²SCAN+rVV10 (one with other fragments). The barrier to that one wasn't calculated.", "r²SCAN+rVV10": -0.26, "HSE06-D3(BJ)": 0.21, "rev-vdW-DF2": -0.16}, {"member": "bare bixbyite In₂O₃(111)", "note": "Its own record lists a doubt.", "r²SCAN+rVV10": -0.09, "HSE06-D3(BJ)": 0.59, "rev-vdW-DF2": 0.0, "RPBE": 0.67}, {"member": "bare diamond(100), with symmetric dimers (2×1)", "note": "Its own record lists a doubt. Its path leads to F (on 1 C) + NF₂ (near the surface, with no covalent bond to it), in a form 2.39 eV above the lowest product found in r²SCAN+rVV10. The barrier to that one wasn't calculated.", "r²SCAN+rVV10": 0.12, "HSE06-D3(BJ)": 0.53, "rev-vdW-DF2": 0.11, "RPBE": 0.52}, {"member": "bare rutile GeO₂(110)", "note": "Its own record lists a doubt.", "r²SCAN+rVV10": -0.15, "HSE06-D3(BJ)": 0.52, "rev-vdW-DF2": -0.04, "RPBE": 0.79}, {"member": "bare rutile SnO₂(110)", "note": "Its own record lists a doubt.", "r²SCAN+rVV10": -0.42, "HSE06-D3(BJ)": 0.03, "rev-vdW-DF2": -0.27}, {"member": "bare wurtzite ZnO(10-10)", "note": "Its own record lists a doubt.", "r²SCAN+rVV10": -0.08, "HSE06-D3(BJ)": 0.45, "rev-vdW-DF2": 0.0, "RPBE": 0.57}, {"member": "bare α-Al₂O₃(1-102)", "note": "Its own record lists a doubt.", "HSE06-D3(BJ)": 0.15, "rev-vdW-DF2": -0.28, "RPBE": 0.42}, {"member": "bare β-Si₃N₄(0001)", "note": "A path with no barrier was found."}, {"member": "bare β-Si₃N₄(10-10)", "note": "Its own record lists a doubt. One of its states has no gap, and so no true spin state.", "r²SCAN+rVV10": -0.49, "HSE06-D3(BJ)": 0.09, "RPBE": 0.07}]}, {"quantity": "the adsorption energy, in eV"}, {"quantity": "the reaction energy, in eV", "methods_and_checks": ["Plane-wave PAW DFT on slabs in VASP 6.6.1, with no zero-point terms. A learned potential proposed the structures, r²SCAN+rVV10 converged them, and any other method is a single point on those. This sort of step hasn't been checked against measurements. Where 17 saddles from the same search were set against experiments, mostly for small molecules on silicon and metals, r²SCAN+rVV10's energy from the gas was off by 0.38 eV on average (70% of their mean size), and too low in 16. These checks, and any counts of repeated searches, are from calculations in our DFT code, another code. The quickest 26 of 28 steps that were searched afresh in both codes had the same sort of outcome, though in one a search found only a part of the path. Their r²SCAN+rVV10 barriers and other energies differed by a mean 0.018 eV (under 2%), and by at most 0.05 eV but for two reaction energies (0.13 and 0.28 eV), whose searches probably found different products. The other 2 weren't compared. RPBE has no dispersion term, so can put a state that dispersion binds, as it does a large adsorbed molecule, far too high. The methods' agreement is therefore also counted without it. A member's note names its product. In a plain one just one of the gas's bonds has parted, no halogen has taken the site of one of the surface's anions, and no two of those have bonded. A product that has reacted further can lie far lower, and so doesn't compare with plain ones."], "members": [{"member": "a free monolayer of MoS₂, with one top S in 16 missing", "note": "Its own record lists a doubt. Its path ends as F (on 2 Mo) + NF₂ (near the surface, with no covalent bond to it).", "r²SCAN+rVV10": -2.11, "HSE06-D3(BJ)": -1.97, "rev-vdW-DF2": -1.65, "RPBE": -1.01}, {"member": "bare AlN(10-10)", "note": "Its own record lists a doubt. The path's own product is bonded to its own periodic image, in a chain along the surface. Its path ends as 3 F (each on 1 Al) + N (on 1 Al and 1 N), with the surface's Al86–N91 formed, and Al73–N92, Al75–N92 and Al86–N92 parted. That has reacted further, for -10.58 eV in r²SCAN+rVV10, and the value is to the lowest product found that hasn't. The lowest product found with no other bond of the gas parted is F (on 1 Al) + NF₂ (on 1 Al and 1 N).", "r²SCAN+rVV10": -4.76, "HSE06-D3(BJ)": -4.56, "rev-vdW-DF2": -4.54, "RPBE": -3.78}, {"member": "bare GaAs(110)", "note": "Its path ends as F (on 1 Ga) + NF₂ (on 1 As). It's to the lowest product found, which is at another bond or site than the path. The path's own is -2.11 eV in r²SCAN+rVV10. The lowest product found with no other bond of the gas parted is another form of F (on 1 Ga) + NF₂ (on 1 As).", "r²SCAN+rVV10": -2.53, "HSE06-D3(BJ)": -2.39, "rev-vdW-DF2": -2.39, "RPBE": -1.78}, {"member": "bare GaN(10-10)", "note": "Its own record lists a doubt. Its path ends as 3 F (each on 1 Ga) + N (on 1 N), which frees N₂, with the surface's Ga88–N93 formed, and Ga77–N94 and Ga88–N94 parted. That has reacted further, for -8.16 eV in r²SCAN+rVV10, and the value is to the lowest product found that hasn't. The lowest product found with no other bond of the gas parted is F (on 1 Ga) + NF₂ (on 1 N).", "r²SCAN+rVV10": -3.67, "HSE06-D3(BJ)": -3.52, "rev-vdW-DF2": -3.4, "RPBE": -2.69}, {"member": "bare GaSb(110)", "note": "Its path ends as F (on 1 Ga) + NF₂ (on 1 Sb). It's to the lowest product found, which is at another bond or site than the path. The path's own is -2.13 eV in r²SCAN+rVV10. The lowest product found with no other bond of the gas parted is another form of F (on 1 Ga) + NF₂ (on 1 Sb).", "r²SCAN+rVV10": -2.57, "HSE06-D3(BJ)": -2.42, "rev-vdW-DF2": -2.49, "RPBE": -1.94}, {"member": "bare InAs(110)", "note": "Its path ends as F (on 1 In) + NF₂ (on 1 As). It's to the lowest product found, which is at another bond or site than the path. The path's own is -1.89 eV in r²SCAN+rVV10. The lowest product found with no other bond of the gas parted is another form of F (on 1 In) + NF₂ (on 1 As).", "r²SCAN+rVV10": -2.24, "HSE06-D3(BJ)": -2.09, "rev-vdW-DF2": -2.16, "RPBE": -1.65}, {"member": "bare In₀.₅Ga₀.₅As(110)", "note": "Its own record lists a doubt. Its path ends as F (on 1 In) + NF₂ (on 1 As). It's to the lowest product found, which is at another bond or site than the path. The path's own is -1.84 eV in r²SCAN+rVV10. The lowest product found with no other bond of the gas parted is F (on 1 Ga) + NF₂ (on 1 As).", "r²SCAN+rVV10": -2.59, "HSE06-D3(BJ)": -2.44, "rev-vdW-DF2": -2.46, "RPBE": -1.89}, {"member": "bare MgO(100)", "note": "Its path ends as F (on 1 Mg) + NF₂ (on 3 Mg and 1 O), with the surface's O49–Mg65 and Mg65–O81 parted. It's to the lowest product found, which is at another bond or site than the path. The path's own is -0.87 eV in r²SCAN+rVV10. The lowest product found with no other bond of the gas parted is another form of F (on 1 Mg) + NF₂ (on 3 Mg and 1 O). At another site the product's fragments didn't hold, but parted further as DFT relaxed them, for a reaction energy of -1.69 eV in r²SCAN+rVV10.", "r²SCAN+rVV10": -1.1, "HSE06-D3(BJ)": -0.93, "rev-vdW-DF2": -0.91, "RPBE": -0.32}, {"member": "bare Si₀.₅Ge₀.₅(100), with buckled dimers (p(2×2))", "note": "Its own record lists a doubt. Its path ends as F (on 1 Si) + NF₂ (on 1 Ge). It's to the lowest product found, which is at another bond or site than the path. The path's own is -4.12 eV in r²SCAN+rVV10. The lowest product found with no other bond of the gas parted is F (on 1 Si) + NF₂ (on 1 Si).", "r²SCAN+rVV10": -4.73, "HSE06-D3(BJ)": -4.52, "rev-vdW-DF2": -4.35, "RPBE": -3.81}, {"member": "bare amorphous Al₂O₃", "note": "Its own record lists a doubt. Its path ends as 2 F (each on 1 Al) + NF (on 2 Al and 2 O), with the surface's Al63–O77 formed, and Al54–O90 parted. That has reacted further, for -4.21 eV in r²SCAN+rVV10, and the value is to the lowest product found that hasn't. The lowest product found with no other bond of the gas parted is F (on 1 Al) + NF₂ (on 1 O).", "r²SCAN+rVV10": -2.86, "HSE06-D3(BJ)": -2.7, "rev-vdW-DF2": -2.63, "RPBE": -2.07}, {"member": "bare amorphous InGaZnO₄", "note": "Its own record lists a doubt. The value isn't for a plain product, since two of the gas's bonds have parted. Its path ends as F (on 2 Zn) + NF₂ (on 1 O). It's to the lowest product found, which has other fragments than the path's end. The path's own is -1.99 eV in r²SCAN+rVV10. The lowest product also has O66–Ga83 parted, which its energy includes. The lowest product found in which two of the gas's bonds have parted is 2 F (each on 1 Ga) + NF (on 1 O). The lowest product found with just one bond parted gives -1.99 eV in r²SCAN+rVV10, but has a poor site or pose, and from a better one its fragments parted further as DFT relaxed them.", "r²SCAN+rVV10": -2.88, "HSE06-D3(BJ)": -2.65, "rev-vdW-DF2": -2.62, "RPBE": -2.13}, {"member": "bare bixbyite In₂O₃(111)", "note": "Its own record lists a doubt. Its path ends as F (on 2 In) + NF₂ (on 1 In and 1 O), with the surface's In103–O118 parted.", "r²SCAN+rVV10": -2.84, "HSE06-D3(BJ)": -2.6, "rev-vdW-DF2": -2.48, "RPBE": -1.7}, {"member": "bare diamond(100), with symmetric dimers (2×1)", "note": "Its own record lists a doubt. Its path ends as F (on 1 C) + NF₂ (near the surface, with no covalent bond to it). It's to the lowest product found, which is at another bond or site than the path. The path's own is -2.14 eV in r²SCAN+rVV10. The lowest product found with no other bond of the gas parted is F (on 1 C) + NF₂ (on 1 C).", "r²SCAN+rVV10": -4.53, "HSE06-D3(BJ)": -4.51, "rev-vdW-DF2": -4.24, "RPBE": -3.38}, {"member": "bare rutile GeO₂(110)", "note": "Its own record lists a doubt. Its path ends as F (on 1 Ge) + NF₂ (on 1 O). It's to the lowest product found, which is at another bond or site than the path. The path's own is -1.84 eV in r²SCAN+rVV10. The lowest product found with no other bond of the gas parted is another form of F (on 1 Ge) + NF₂ (on 1 O).", "r²SCAN+rVV10": -1.92, "HSE06-D3(BJ)": -1.72, "rev-vdW-DF2": -1.59, "RPBE": -0.74}, {"member": "bare rutile SnO₂(110)", "note": "Its own record lists a doubt. The value isn't for a plain product, since two of the gas's bonds have parted. A separate search gave no usable product with just one of the gas's bonds parted. Its path ends as 2 F (each on 1 Sn) + NF (on 1 O).", "r²SCAN+rVV10": -3.66, "HSE06-D3(BJ)": -3.5, "rev-vdW-DF2": -3.24, "RPBE": -2.63}, {"member": "bare wurtzite ZnO(10-10)", "note": "Its own record lists a doubt. Its path ends as F (on 1 Zn) + F (on 2 Zn) + NF (on 1 O), with the surface's Zn114–O121 formed, and Zn114–O122 parted. That has reacted further, for -2.97 eV in r²SCAN+rVV10, and the value is to the lowest product found that hasn't. The lowest product also has Zn114–O121 formed, and Zn114–O122 parted, which its energy includes. The lowest product found with no other bond of the gas parted is F (on 2 Zn) + NF₂ (on 1 O and 1 Zn).", "r²SCAN+rVV10": -2.14, "HSE06-D3(BJ)": -1.84, "rev-vdW-DF2": -1.9, "RPBE": -1.42}, {"member": "bare α-Al₂O₃(1-102)", "note": "Its own record lists a doubt. Its path ends as 2 F (each on 1 Al) + F (on 3 Al) + N (on 1 O), which forms NO, with the surface's Al117–O147, Al132–O147 and Al136–O147 parted, where the NO is held as a cation, with a Bader charge of +0.6, where F154 has taken O147's site. That has reacted further, for -5.49 eV in r²SCAN+rVV10, and the value is to the lowest product found that hasn't. The lowest product also has Al111–O141 and Al131–O141 parted, which its energy includes. The lowest product found with no other bond of the gas parted, no halogen in an anion's site and no new bond between anions is F (on 1 Al) + NF₂ (on 1 Al and 1 O).", "HSE06-D3(BJ)": -1.7, "rev-vdW-DF2": -1.73, "RPBE": -1.18}, {"member": "bare β-Si₃N₄(0001)", "note": "Its own record lists a doubt. Its path ends as 3 F (each on 1 Si) + N (on 1 N), with the surface's Si86–N97 parted, and Si86–N101 and Si89–N99 formed. That has reacted further, for -13.25 eV in r²SCAN+rVV10, and the value is to the lowest product found that hasn't. The lowest product found with no other bond of the gas parted is F (on 1 Si) + NF₂ (on 1 N and 1 Si).", "r²SCAN+rVV10": -5.32, "HSE06-D3(BJ)": -5.14, "rev-vdW-DF2": -5.01, "RPBE": -4.12}, {"member": "bare β-Si₃N₄(10-10)", "note": "Its own record lists a doubt. One of its states has no gap, and so no true spin state. Its path ends as 2 F (each on 1 Si) + NF (on 1 Si), with the surface's N44–Si80 and N45–Si81 and N47–Si83 parted. That has reacted further, for -8.90 eV in r²SCAN+rVV10, and the value is to the lowest product found that hasn't. The lowest product also has N45–Si81 and N47–Si83 parted, which its energy includes. The lowest product found with no other bond of the gas parted is F (on 1 Si) + NF₂ (on 1 Si), with the surface's N44–Si80 and N45–Si81 and N47–Si83 parted, which leaves two unpaired electrons on the surface.", "r²SCAN+rVV10": -6.69, "HSE06-D3(BJ)": -6.02, "rev-vdW-DF2": -6.26, "RPBE": -5.87}]}]}